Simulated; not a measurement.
{"formula": "TiPdCuZn", "space_group": "F-43m", "property": "orbital make-up of the electronic states", "method": {"name": "r²SCAN, with Löwdin's projections of the states", "program": "our DFT code", "known_error": "In our tests on 61 crystals, our DFT code and VASP agreed within 0.05 eV on a centre and 1 point on a share nine times in ten, but another choice of orbitals often changes a share by 10 to 60% of itself, and typically moves a centre by 0.1 eV, or by 0.3 for an early metal's d and 0.7 for a metal's p."}, "notes": ["Our DFT code projects the states on free atoms' orbitals, made orthogonal by Löwdin's method, and our own script averages over energy, so counts and shares are approximate.", "A shell's centre is the mean energy of the middle 80% of its filled states, over all its element's atoms, and its marks are the means around their 10% and 90% points. Its count includes its share of the bonds, so a formally empty shell has one too.", "In our tests against measurement (in arXiv:1505.05245 and arXiv:2007.11150), r²SCAN put the d states of Zn and Cd 1.6 to 3.2 eV too high.", "Energies are from the Fermi level, and states are counted down to −12 eV, or −17 for Ti 3d and Zn 3d. A shell may have gaps between its marks, so its centre is a mean and needn't be a level. Weight in a distant band can pull a mark far out, and the centre too.", "Densities of states are of both spins, and are converged to about 5%, except beside narrow peaks and in dips. Those at the Fermi level are averaged over about 0.1 eV, so beside a steep edge they take in its tail.", "The rest of the states lies in shells that aren't named, such as most elements' outer s, or in no orbital, as between the atoms. Most metals' empty p shells aren't projected on, so their neighbours' counts and shares take in part of that weight."], "structure": {"cell": {"a": 6.075}, "sites": [["Ti", "4a", 0, 0, 0], ["Pd", "4c", 0.25, 0.25, 0.25], ["Cu", "4d", 0.75, 0.75, 0.75], ["Zn", "4b", 0.5, 0.5, 0.5]], "relaxed_in": "r²SCAN", "starting_structure": "a calculated one from the Open Quantum Materials Database"}, "values": {"filled_shells": {"Ti 3d": {"electrons_per_atom": 3.0, "centre_eV": -2.03, "lower_mark_eV": -5.1, "upper_mark_eV": -0.2}, "Pd 4d": {"electrons_per_atom": 9.3, "centre_eV": -3.82, "lower_mark_eV": -5.4, "upper_mark_eV": -2.4}, "Cu 3d": {"electrons_per_atom": 9.7, "centre_eV": -3.34, "lower_mark_eV": -4.3, "upper_mark_eV": -2.5}, "Zn 3d": {"electrons_per_atom": 10.0, "centre_eV": -7.3, "lower_mark_eV": -7.5, "upper_mark_eV": -6.7}}, "states_at_the_fermi_level_per_eV_per_atom": 0.78, "mean_states_per_eV_per_atom_in_ranges_from_the_fermi_level": {"−1.5 to 0 eV": 0.58, "−0.3 to 0 eV": 0.67, "0 to 0.3 eV": 0.79, "0 to 1.5 eV": 0.83}, "shares_at_the_fermi_level_percent": {"Ti 3d": 65, "Pd 4d": 8, "Cu 3d": 7, "the rest": 19}, "states_at_the_fermi_level_per_eV_per_atom_of_its_element": {"Ti 3d": 2.03, "Pd 4d": 0.27, "Cu 3d": 0.23, "Zn 3d": 0.012}}, "ground_state": {"method": "r²SCAN", "program": "our DFT code", "energy_above_hull_meV_per_atom": 43, "magnetic_order": "none"}, "notes_on_the_results": {"notes": ["Within 1.5 eV of the Fermi level the density of states, per eV and atom and averaged over about 0.1 eV, is highest (2.36) at +1.30 eV. Within 1.5 eV of the Fermi level it is lowest (0.21) at +0.55 eV."]}, "run_times": {"this_property": ["Our DFT code, r²SCAN single point with density of states (4 atoms, 10×10×10 k-mesh, 19×19×19 k-mesh for the density of states): 23 s on 4 vCPUs (AMD EPYC)."]}}